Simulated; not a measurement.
{"formula": "CdZnSi2P4", "space_group": "I-4", "property": "point defect", "of": {"defect": "In on Cd's site"}, "method": {"name": "DD-RSH-CAM supercell at one k-point, with the atoms held where r²SCAN left them after a search in PBEsol, and corrected for its size", "program": "VASP 6.6.1, with our DFT code for the band gap and the permittivities, and pydefect 0.10.1 for the correction", "known_error": "Seventeen donors' levels were 0.19 eV from measured ones on average, but the six deeper than 0.1 eV were 0.4 off and the worst 1.7."}, "notes": ["Charges from +1 to −1 were calculated, in a supercell of 48 atoms whose images lie 10.2 Å apart. There, at one mean-value k-point, away from Γ, VASP relaxed seven defect structures with PBEsol, and then, with r²SCAN, the best at each charge that the defect held. A relaxation stops, often at its first step in the second functional, once it is predicted to gain under 4 meV more in the first or 8 meV in the second, and that gain is counted. One that runs out of steps may have up to 50 meV left. The size correction (after Kumagai and Oba) uses a static permittivity of 11.6 to 11.8 by axis.", "Only the nearest neighbours are listed, so longer bonds may be left out.", "A shallow level's depth isn't the hybrid's own, since the model takes its mass and permittivity from the study in r²SCAN.", "The remaining notes are on the crystal's structure and ground state.", "The gap in r²SCAN is typically 20 to 30% too narrow, by our tests."], "caution": "Some of these results are doubtful; see the notes after them.", "structure": {"cell": {"a": 5.527, "c": 10.512}, "sites": [["Cd", "2a", 0, 0, 0], ["Zn", "2c", 0, 0.5, 0.25], ["Si", "2b", 0, 0, 0.5], ["Si", "2d", 0, 0.5, 0.75], ["P", "8g", 0.2183, 0.2385, 0.6304]], "relaxed_in": "r²SCAN", "starting_structure": "a calculated one from the Open Quantum Materials Database"}, "values": {"host_band_gap_eV": 2.19, "stable_charges": [1, 0], "transition_levels": [{"charges": "+1/0", "above_valence_band_eV": 2.14, "below_conduction_band_eV": 0.04, "kind": "shallow donor"}]}, "ground_state": {"method": "r²SCAN", "program": "our DFT code", "energy_above_hull_meV_per_atom": 14, "magnetic_order": "none"}, "notes_on_the_results": {"notes": ["VASP then ran DD-RSH-CAM on two of the defect's structures and on the perfect cell, with the atoms held. Those are the states that were stable in r²SCAN or might become so, and the hybrid hasn't tested any other charge. The valence-band top is the perfect cell's highest level, moved by r²SCAN's step from its k-point to the true top, and the gap of 2.2 eV is DD-RSH-CAM's by our DFT code. DD-RSH-CAM's share of exact exchange falls from 100% at short range to 10% at long range, which is the inverse of the crystal's electronic permittivity, and is half way between at 0.4 Å.", "As the Fermi level rises through the gap, the defect's charge goes from +1 to 0. (+1/0) is shallow: no deeper state of its electron was found, and a hydrogen-like model with a calculated band mass of 0.44 free-electron masses binds it by roughly 0.043 eV. No negative state was found to be stable in the gap.", "Counting from the valence-band top, the study from r²SCAN's energies, in HSE06's gap of 2.1 eV, has (+1/0) shallow, about 0.043 eV from the conduction-band bottom by a hydrogen-like model.", "At a charge of +1, it has 4 P at 2.53 Å, where Cd had 4 P at 2.53 Å.", "At a charge of −1 the extra electrons spread widely from each of the search's usual starting structures that settled in PBEsol, whose conduction band lies too low. So three distorted starting structures were relaxed again at a k-point where that band lies 0.28 eV higher. The lowest structure that kept those electrons localised gave no such state back at the usual k-point, with its atoms held. A DX centre isn't ruled out."]}, "run_times": {"this_property": ["Our DFT code, r²SCAN DFPT permittivity and Born charges with their ground state (8 atoms, 5×5×5 k-mesh, further k-points of its own for the field's response): 16 s on 16 vCPUs (AMD EPYC).", "Our DFT code, RPA@r²SCAN dielectric matrix at one q-point with its ground state (8 atoms, 4 k-points, 670 empty bands, 150 eV screening cutoff): 9 s on 16 vCPUs (AMD EPYC).", "Our DFT code, DD-RSH-CAM single point (8 atoms, 4×4×4 k-mesh): 27 s on 16 vCPUs (AMD EPYC).", "Our DFT code, DD-RSH-CAM's screened stand-in single point with band energies (8 atoms, 4×4×4 k-mesh, bands at 1 k-point): 44 s on 16 vCPUs (AMD EPYC).", "Our DFT code, r²SCAN single point (8 atoms, 4×4×4 k-mesh): 6 s on 4 vCPUs (AMD EPYC).", "Our DFT code, HSE06 single point with band energies (8 atoms, 4×4×4 k-mesh, bands at 1 k-point): 25 s on 16 vCPUs (AMD EPYC).", "Our DFT code, r²SCAN single point with band energies (8 atoms, 128 k-points, bands at 4 k-points): 14 s on 4 vCPUs (Intel Xeon).", "Our DFT code, r²SCAN DFPT Γ-point phonons, permittivity and Born charges with their ground state (8 atoms, 5×5×5 k-mesh, further k-points of its own for the field's response): 24 s on 16 vCPUs (AMD EPYC).", "pydefect, finite-size charge corrections, 9 runs: 2 to 3 s each on 4 vCPUs, summing to 21 s.", "Its runs, timed or not, include those on the perfect crystal, and the semilocal search for the defect's structures."]}}